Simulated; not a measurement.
{"formula": "FeCoAl2", "space_group": "Pmma", "property": "Bader charges", "method": {"name": "r²SCAN, with Bader's analysis of the density", "program": "our DFT code", "known_error": "In our tests on over 100 crystals, our DFT code's and VASP's mean charges of an element differed by 0.01 e in the median, and by about 0.3 e at most, in perchlorates, where our DFT code's match a calculation with all the electrons."}, "notes": ["Sites are numbered by element in the order of the structure's list, and are given only where an element's atoms differ by 0.05 e or more.", "A Bader charge is not an oxidation state: in a salt it's usually smaller, and in an alloy it also counts how the atoms share the space.", "Our own script averages the atoms' charges, and gives any maximum of the density on a bond between two like atoms of a non-metal or metalloid to those atoms.", "Electrons between the atoms, as in an electride, count as an atom's unless the density has a maximum there.", "The remaining notes are on the crystal's structure and ground state.", "r²SCAN puts the magnetic metals Cr, Fe and Co too low in energy beside many of their compounds, so one that has been made can seem unstable, most of all where that element is among its competing phases.", "r²SCAN can give a metal moments that are too large, or that the real one lacks, and can choose the wrong order."], "values": {"mean_charges_e": {"Fe": -1.66, "Co": -2.03, "Al": 1.85}, "charges_of_unlike_sites_e": {"Al1": 1.92, "Al2": 1.77}, "mean_basin_volumes_Å3": {"Fe": 17.7, "Co": 18.1, "Al": 5.7}}, "structure": {"cell": {"a": 4.081, "b": 2.83, "c": 8.173}, "sites": [["Fe", "2e", 0.25, 0, 0.1267], ["Co", "2e", 0.25, 0, 0.6235], ["Al", "2f", 0.25, 0.5, 0.3801], ["Al", "2f", 0.25, 0.5, 0.8696]], "relaxed_in": "r²SCAN", "starting_structure": "a calculated one from the Alexandria database"}, "ground_state": {"method": "r²SCAN", "program": "our DFT code", "energy_above_hull_meV_per_atom": 41, "magnetic_order": "antiferromagnetic"}, "notes_on_the_results": {"notes": ["The remaining notes are on the crystal's structure and ground state.", "Another structure of this formula, one built by analogy with a form of CoNiAl₂, in space group P4/mmm, lies 26 meV per atom below the crystal."]}, "run_times": {"this_property": ["Our DFT code, r²SCAN single point with Bader charges (8 atoms, 900 k-points, spin-polarised): 52 s on 16 vCPUs (AMD EPYC)."]}}